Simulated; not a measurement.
{"property": "formation energy and charge levels of a defect in a 2D semiconductor or insulator", "host": "monolayer SnS₂ (1T)", "formula": "SnS2", "defect": "Re on a site of S", "symbol": "Re_S", "series": ["Atoms on a site of S, in monolayer SnS₂, with what is put in changing", "Monolayers with Re on the site of an anion, with the host changing"], "method": "Plane-wave PAW DFT in our DFT code, on a free-standing monolayer that repeats only in its plane, with no symmetry and no vibrations. r²SCAN+rVV10 made 85 rough relaxations in a cell of 36 sites at one k-point, from different sites, remade bonds, random moves and net spins, and from the lowest neutral shapes among 120 relaxations in a learned potential. The search had no starts from the learned potential PET-MAD. In 3,051 other cases its starts gave a neutral form over 0.1 eV (4% of a typical gap) below the other first starts' in 1.0%, and such a form of another defect in 2.4%. That test covered only neutral states. r²SCAN+rVV10 relaxed the lowest few at each charge in the main cell of 108 sites at Γ, and HSE06, which has no dispersion here, relaxed the lowest few of those, and each charge's shape at the next. r²SCAN+rVV10 also tried HSE06's lowest. rev-vdW-DF2 relaxed only r²SCAN+rVV10's lowest, or failing that HSE06's. Each of these three functionals has its own lattice, which is held. Forces were brought under 0.025 eV/Å. The charges from −2 to +2 were tried. The screened hybrid is a single point on HSE06's structure. It is r²SCAN with a share of exact exchange that follows the sheet's calculated screening, from 13% at short range to 100% at long range. Spin–orbit coupling is only in the values that name it, which are single points with any moment along the normal. Each listed charge's lowest state in the main cell was tested by our DFT code's search for lower electronic states. A charged cell is corrected to a lone defect by our own form of the dielectric-slab correction (after Komsa and others, Phys. Rev. X 4, 031044), with r²SCAN+rVV10's static polarisabilities and the far atoms' potentials. The large cell has 192 sites.", "lab_check_and_known_error": "This kind missed its lab check for levels, sites and ionisation energies, and passed it for the type of doping. The levels were measured by tunnelling in Mo and W dichalcogenides on substrates, while these sheets are free, and are themselves uncertain by 0.1 to 0.35 eV. With spin–orbit shifts added, HSE06's one-electron levels missed 21 measured depths by 0.30 eV on average (14% of the gap, against a mark of 10%), mostly by being shallower, and ordered 87% of clearly different pairs rightly. Its charge transition levels missed 12 by 0.29 eV (15%), the screened hybrid's by 0.27 (14%), and both ordered only 55% rightly. HSE06 had the measured type of doping in 24 of 26 cases, and the site, shape or spin in 10 of 14, some of them measured on thicker crystals, and two hosts' ionisation energies missed by 3% on average. Before doubtful measurements were set aside those were 25 of 29, 10 of 15 and, for three hosts, 6%. No formation energy was checked against a measurement. In r²SCAN+rVV10, and mostly in Mo and W dichalcogenides, a cell about twice as large moved formation energies and levels by 0.02 eV on average (under 1% of the mean energy or gap), though a shallow carrier's can move by 0.2. In that functional VASP repeated 49 formation energies to 0.02 eV on average (0.7% of their mean size), and 99 levels to under 0.01 eV (0.3% of the gap). In 59 cases from across this kind, a search with three times the starts found an HSE06 state that was over 0.1 eV lower (4% of a typical gap) at 10 of 195 charges, by up to 0.85 eV, though at none in a Mo or W dichalcogenide.", "definitions": "A defect counts as named while its guests stay near their sites and no other atom leaves its own by most of a bond. Other defects of the same atoms, such as swaps, weren't searched in full. Charge transition levels are thermodynamic, between the lowest shapes and spins found at each charge, and include the weakly screened energy of charging a sheet in vacuum. Of the band gaps, only the screened hybrid's and G₀W₀'s have that energy too, so a level just beyond another method's edge (a negative depth) can be inside a free sheet's gap. The screened hybrid's depths can be a few tenths of an eV too large, as its gap is mostly wider than G₀W₀'s and lacks spin–orbit coupling. A substrate or a dielectric would narrow the gap, and make donors and acceptors shallower. A carrier spreads over the cell if its mean weight on the outer half of the atoms is over 60% of that on all. A charge that is only such a carrier isn't counted, and a method that doesn't hold a charge has no value for its levels. A defect that is positive at mid-gap acts as a donor, and one that is negative as an acceptor, while a neutral one may still be a deep trap. There two charges are given where a level lies within 0.1 eV, and a neutral defect's spread carrier counts as given up. The screening length is 2π times the in-plane polarisability. One-electron levels are Kohn–Sham eigenvalues above that method's valence band, aligned by the far atoms with no charge correction. They're among the ten bands on either side of the last filled one, less those that spread over the cell. Without spin or spin–orbit coupling each holds two electrons. HSE06's solid reservoirs have r²SCAN+rVV10's cells, which are scaled to its own minimum unless they hold layers, chains or molecules. In a limit that is rich in one of the host's elements, the monolayer sets the other's, and no further compound is considered. A method in which the monolayer is unstable against its elements has no such limits. Heights count from the bent sheet, and nearest atoms are in Å from the defect's middle, with z along the normal. Moments are Hirshfeld's. A small v is a vacancy.", "notes": ["HSE06 suits metals poorly, so its formation energies that rest on metallic Re are less sure, though the levels don't rest on that. In HSE06, r²SCAN+rVV10 and rev-vdW-DF2 that metal has a cohesion of about 6.8, 8.0 and 8.1 eV an atom.", "In HSE06 and r²SCAN+rVV10 neutral Re_S is metastable, since the same atoms are lower as another defect, which is described at the end. No barrier between them was calculated, and no other neutral value is of that form.", "Re_S(+2) fits the model of its charge poorly, so its correction is less sure.", "Re_S(+2) ended with other moments in r²SCAN+rVV10 with spin–orbit coupling than it started with.", "Re_S(+1) is counted, in r²SCAN+rVV10 and the runs that start from it, with another shape. There: One S lies 0.10 Å beyond the sheet's outer plane of atoms, bridging two atoms, with 1 Re at 2.31 Å and 2 Sn at 2.47 and 2.78 Å. One Re lies 0.13 Å beyond the sheet's outer plane of atoms, in a hollow, with 3 S at 2.25, 2.31 and 2.35 Å and 2 Sn at 2.63 and 3.16 Å. A site of S is empty, and around it Sn–Sn is 3.63, 3.71 and 3.73 Å, against 3.66 Å in the perfect sheet. A site of S is empty, and around it Sn–Sn is 3.81, 3.91 and 3.99 Å, against 3.66 Å in the perfect sheet. Those two sites are 3.65 Å apart, in one plane of atoms. Of the host's atoms, these have drawn apart: S–Sn from 2.57 to 3.02 Å, S–Sn from 2.57 to 3.29 Å and S–Sn from 2.57 to 3.42 Å. The sheet bends by 0.3 Å across the cell.", "Re_S(0) has another spin within 0.05 eV in HSE06, so its spin is undecided.", "At the charge +1 the atoms ended as another defect than HSE06's, or didn't settle, in rev-vdW-DF2, so those values are left out.", "In HSE06 the level to the charge -2 lies well inside the conduction band, and isn't listed.", "In HSE06 the charge +2 isn't listed as stable, since it's the lowest only at Fermi levels where the perfect sheet itself traps carriers, or within 0.05 eV of those.", "In the screened hybrid the charge +2 is stable over less than 0.15 eV, which is within the method's error."], "host_values": {"lattice_constants_Å": {"HSE06": [3.66], "r²SCAN+rVV10": [3.655], "rev-vdW-DF2": [3.683]}, "bonds_in_HSE06_Å": {"Sn–S": [2.56]}, "band_gap_eV": {"HSE06": 2.52, "screened hybrid": 3.58, "r²SCAN+rVV10": 1.95, "rev-vdW-DF2": 1.48, "r²SCAN+rVV10 with spin–orbit coupling": 1.96, "G₀W₀ from r²SCAN, on HSE06's structure": 3.38}, "valence_band_from_the_vacuum_eV": {"HSE06": -7.44, "screened hybrid": -8.03, "r²SCAN+rVV10": -7.11, "rev-vdW-DF2": -6.95, "r²SCAN+rVV10 with spin–orbit coupling": -7.11}, "static_screening_length_in_r²SCAN+rVV10_Å": 46.2, "carriers_trapped_by_the_perfect_sheet": {"about": "In the same cells and methods, the sheet with no defect was searched for a pair of holes or of electrons that traps itself, from joined atoms and broken bonds, and in HSE06 for a single carrier, from a few distortions. A positive depth means that they are lower trapped than in the band, and a negative one that the state is metastable. No barrier to trapping was calculated, and none of this was checked against a measurement.", "states": [{"carriers": "two holes", "structure_in_HSE06": "Of the host's atoms, these have drawn together: S–S from 3.66 to 2.11 Å. Of the host's atoms, these have drawn apart: S–Sn from 2.56 to 3.73 Å and S–Sn from 2.56 to 3.74 Å. The sheet bends by 0.2 Å across the cell.", "transition": "(+2/0)", "above_the_valence_band_eV": {"HSE06": 0.08, "screened hybrid": 0.51, "r²SCAN+rVV10": -0.37}}]}, "formation_energy_eV_per_formula_unit": {"HSE06": -1.36, "r²SCAN+rVV10": -1.38, "rev-vdW-DF2": -1.11}}, "formation_energy_when_neutral_eV": {"caution": "Some of these results are doubtful; see the notes after them.", "from hcp Re and α-S": {"HSE06": 4.57, "r²SCAN+rVV10": 4.99, "rev-vdW-DF2": 4.58, "r²SCAN+rVV10 in the large cell": 5.01}, "on the two limits": "They are lower bounds, since a guest's own compounds with the host's elements may form first, which can raise them by several eV.", "Sn-rich, with Re from hcp Re": {"HSE06": 3.89, "r²SCAN+rVV10": 4.3, "rev-vdW-DF2": 4.02}, "S-rich, with Re from hcp Re": {"HSE06": 4.57, "r²SCAN+rVV10": 4.99, "rev-vdW-DF2": 4.58}, "notes_on_the_results": {"caution": ["At the charge 0 the same atoms were 1.9 eV lower as another defect, in HSE06, which isn't counted."]}}, "charge_with_the_Fermi_level_at_mid_gap": {"HSE06": "+1 or 0", "screened hybrid": "+1 or 0", "r²SCAN+rVV10": "+1"}, "charges_stable_within_the_gap": {"HSE06": [1, 0, -1], "screened hybrid": [2, 1, 0, -1]}, "charge_transition_levels": [{"transition": "(+2/+1)", "caution": "Some of these results are doubtful; see the notes after them.", "from_the_vacuum_eV": {"HSE06": -7.4, "screened hybrid": -7.45, "r²SCAN+rVV10": -7.85, "r²SCAN+rVV10 with spin–orbit coupling": -7.8, "r²SCAN+rVV10 in the large cell": -7.85}, "above_the_valence_band_eV": {"HSE06": 0.04, "screened hybrid": 0.57, "r²SCAN+rVV10": -0.74, "r²SCAN+rVV10 with spin–orbit coupling": -0.69, "r²SCAN+rVV10 in the large cell": -0.74}, "below_the_conduction_band_eV": {"HSE06": 2.48, "screened hybrid": 3.01, "r²SCAN+rVV10": 2.69, "r²SCAN+rVV10 with spin–orbit coupling": 2.65, "r²SCAN+rVV10 in the large cell": 2.69}, "notes_on_the_results": {"caution": ["In HSE06 and the screened hybrid the perfect sheet's own level for trapped holes is deeper than this one or within 0.2 eV of it, so in this step the defect holds them little better, if at all. At the charge +1, r²SCAN+rVV10 has another shape or spin than HSE06, and rev-vdW-DF2 starts from that. At the charge +2 the same atoms were 1.0 eV lower as another defect, in HSE06, which isn't counted. At the charge +1 the same atoms were 0.6 eV lower as another defect, in HSE06, which isn't counted."]}}, {"transition": "(+1/0)", "caution": "Some of these results are doubtful; see the notes after them.", "from_the_vacuum_eV": {"HSE06": -6.16, "screened hybrid": -6.29, "r²SCAN+rVV10": -5.73, "r²SCAN+rVV10 with spin–orbit coupling": -5.73, "r²SCAN+rVV10 in the large cell": -5.75}, "above_the_valence_band_eV": {"HSE06": 1.29, "screened hybrid": 1.73, "r²SCAN+rVV10": 1.39, "r²SCAN+rVV10 with spin–orbit coupling": 1.38, "r²SCAN+rVV10 in the large cell": 1.36}, "below_the_conduction_band_eV": {"HSE06": 1.24, "screened hybrid": 1.85, "r²SCAN+rVV10": 0.57, "r²SCAN+rVV10 with spin–orbit coupling": 0.58, "r²SCAN+rVV10 in the large cell": 0.59}, "notes_on_the_results": {"caution": ["At the charge +1, r²SCAN+rVV10 has another shape or spin than HSE06, and rev-vdW-DF2 starts from that. At the charge +1 the same atoms were 0.6 eV lower as another defect, in HSE06, which isn't counted. At the charge 0 the same atoms were 1.9 eV lower as another defect, in HSE06, which isn't counted."]}}, {"transition": "(0/-1)", "caution": "Some of these results are doubtful; see the notes after them.", "from_the_vacuum_eV": {"HSE06": -5.3, "screened hybrid": -5.34, "r²SCAN+rVV10": -5.37, "rev-vdW-DF2": -5.59, "r²SCAN+rVV10 with spin–orbit coupling": -5.36, "r²SCAN+rVV10 in the large cell": -5.37}, "above_the_valence_band_eV": {"HSE06": 2.14, "screened hybrid": 2.69, "r²SCAN+rVV10": 1.75, "rev-vdW-DF2": 1.36, "r²SCAN+rVV10 with spin–orbit coupling": 1.75, "r²SCAN+rVV10 in the large cell": 1.75}, "below_the_conduction_band_eV": {"HSE06": 0.39, "screened hybrid": 0.89, "r²SCAN+rVV10": 0.21, "rev-vdW-DF2": 0.12, "r²SCAN+rVV10 with spin–orbit coupling": 0.2, "r²SCAN+rVV10 in the large cell": 0.21}, "notes_on_the_results": {"caution": ["At the charge 0 the same atoms were 1.9 eV lower as another defect, in HSE06, which isn't counted."]}}], "agreement_of_the_methods": "HSE06, r²SCAN+rVV10 and rev-vdW-DF2 agree on the sign of the formation energy from the elements, and span 0.42 eV, or 8% of the largest. HSE06, screened hybrid and r²SCAN+rVV10 agree on its charge at mid-gap, though a level lies close to there. From the vacuum, the 3 functionals' (+2/+1) levels span 0.45 eV, or 18% of HSE06's gap. From the vacuum, the 3 functionals' (+1/0) levels span 0.56 eV, or 22% of HSE06's gap. From the vacuum, the 4 functionals' (0/-1) levels span 0.29 eV, or 11% of HSE06's gap.", "states": [{"charge": 2, "method": "HSE06", "net_spin_μB": 1, "structure": "One Re lies 0.21 Å beyond the sheet's outer plane of atoms, bridging two atoms, with 2 S at 2.14 and 2.23 Å and 2 Sn at 2.58 and 3.08 Å. A site of S is empty, and around it Sn–Sn is 3.54, 3.84 and 3.87 Å, against 3.66 Å in the perfect sheet. Of the host's atoms, these have drawn apart: S–Sn from 2.56 to 3.21 Å, S–Sn from 2.56 to 3.43 Å and S–Sn from 2.56 to 3.52 Å. The sheet bends by 0.4 Å across the cell.", "largest_moments_μB": ["Re 0.99", "S 0.11", "S -0.05"], "Bader_charges_e": ["Re +0.56"], "one_electron_levels_in_the_gap_eV": {"HSE06": ["0.10: up, filled, 63% on S, 31% on Re, 6% on Sn", "0.28: up, filled, 66% on S, 19% on Re, 15% on Sn", "0.60: up, filled, 49% on S, 42% on Re, 9% on Sn", "1.94: up, empty, 52% on S, 26% on Re, 21% on Sn", "2.34: up, empty, 56% on S, 28% on Sn, 16% on Re", "0.28: down, filled, 67% on S, 17% on Sn, 16% on Re", "0.94: down, filled, 43% on S, 41% on Re, 15% on Sn", "2.18: down, empty, 52% on S, 25% on Sn, 22% on Re", "2.29: down, empty, 50% on S, 26% on Re, 24% on Sn"], "r²SCAN+rVV10 with spin–orbit coupling": ["0.11: filled", "0.20: filled", "0.31: filled", "0.93: filled", "1.32: empty", "1.58: empty", "1.64: empty", "1.68: empty", "1.86: empty"]}, "charge_correction_eV": 2.45, "nearest_atoms": ["Re -0.01 -0.78 1.45", "Sn -1.66 1.60 0.41", "S -1.81 -1.91 1.75", "S 1.72 -2.17 1.37", "Sn -0.06 -1.16 -1.10", "Sn 2.04 2.01 -0.61", "S 3.43 0.80 1.06", "S -0.07 2.80 -1.44", "S -1.67 3.91 1.62", "S 1.96 3.82 1.24", "S -3.80 0.72 1.62", "S -2.13 -0.19 -1.76"]}, {"charge": 1, "method": "HSE06", "net_spin_μB": 2, "structure": "One Sn lies 1.78 Å along the normal and 0.47 Å sideways from a site of Sn, with 3 S at 2.34, 2.39 and 2.42 Å and 1 Re at 2.63 Å. From it, that site's other neighbours are 2 S at 3.05 and 3.86 Å. One Re lies 0.47 Å along the normal and 0.89 Å sideways from a site of Sn, with 3 S at 2.35, 2.37 and 2.41 Å and 3 Sn at 2.63, 2.83 and 2.96 Å. A site of S is empty, and around it Sn–Sn is 3.42 Å, against 3.66 Å in the perfect sheet. Those two sites are 2.56 Å apart. Of the host's atoms, these have drawn apart: S–Sn from 2.56 to 3.08 Å and S–Sn from 2.56 to 3.34 Å. The sheet bends by 0.4 Å across the cell.", "largest_moments_μB": ["Re 1.57", "S 0.10", "S 0.06", "S 0.05"], "Bader_charges_e": ["Sn +1.45", "Re +0.61"], "one_electron_levels_in_the_gap_eV": {"HSE06": ["0.02: up, filled, 78% on S, 13% on Re, 8% on Sn", "0.09: up, filled, 73% on S, 19% on Re, 9% on Sn", "0.21: up, filled, 68% on S, 24% on Re, 8% on Sn", "0.42: up, filled, 62% on S, 22% on Re, 16% on Sn", "0.56: up, filled, 67% on S, 17% on Re, 16% on Sn", "2.40: up, empty, 56% on S, 26% on Sn, 18% on Re", "0.20: down, filled, 66% on S, 21% on Re, 12% on Sn", "0.49: down, filled, 58% on S, 24% on Re, 18% on Sn", "0.56: down, filled, 66% on S, 21% on Sn, 13% on Re", "2.04: down, empty, 44% on S, 32% on Re, 25% on Sn", "2.37: down, empty, 47% on S, 32% on Re, 22% on Sn"], "r²SCAN+rVV10 with spin–orbit coupling": ["0.13: filled", "0.36: filled", "0.41: filled", "0.50: filled", "0.62: filled", "0.81: filled", "1.73: empty", "1.87: empty"]}, "charge_correction_eV": 0.64, "nearest_atoms": ["Sn 0.37 -1.10 -2.02", "Re -0.30 -0.08 0.30", "S 1.49 -1.54 0.78", "S -1.73 -1.74 1.15", "S 2.36 0.00 -2.59", "S -0.04 -3.45 -2.10", "S -1.66 0.16 -1.68", "Sn -1.78 2.33 0.19", "Sn 1.62 2.14 -0.13", "S 1.74 4.21 1.39", "Sn 3.68 -0.87 -0.48", "Sn -1.92 -4.09 -0.23", "S -1.85 4.38 1.60", "Sn -3.89 -0.95 0.14", "Sn 1.79 -4.13 -0.33", "S -3.80 1.12 1.54", "S -0.19 3.47 -1.52", "S 3.68 1.06 1.15", "S 3.64 -3.13 -1.69"], "next_states_found": [{"higher_by_eV": {"HSE06": 0.46}, "net_spin_μB": 4, "structure": "One Sn lies 1.27 Å along the normal and 0.06 Å sideways from a site of Sn, with 3 S at 2.41 Å and 1 Re at 2.60 Å. From it, that site's other neighbours are 2 S at 3.31 Å. One Re lies 0.21 Å inwards and 1.38 Å sideways from a site of S, with 2 S at 2.30 Å and 3 Sn at 2.60 and 3.10 (×2) Å. Those two sites are 2.57 Å apart. The sheet bends by 0.2 Å across the cell."}]}, {"charge": 0, "method": "HSE06", "net_spin_μB": 3, "structure": "One Sn lies 1.27 Å along the normal and 0.14 Å sideways from a site of Sn, with 3 S at 2.41 (×2) and 2.45 Å and 1 Re at 2.62 Å. From it, that site's other neighbours are 2 S at 3.29 Å. One Re lies 0.22 Å inwards and 1.28 Å sideways from a site of S, with 2 S at 2.34 Å and 3 Sn at 2.62 and 2.94 (×2) Å. Those two sites are 2.56 Å apart. Of the host's atoms, these have drawn apart: S–Sn from 2.56 to 3.03 Å (×2). The sheet bends by 0.3 Å across the cell.", "largest_moments_μB": ["Re 2.44", "S 0.14", "S 0.14"], "Bader_charges_e": ["Sn +1.43", "Re +0.51"], "one_electron_levels_in_the_gap_eV": {"HSE06": ["0.05 (×2): up, filled, 80% on S, 14% on Re, 6% on Sn", "0.12: up, filled, 77% on S, 14% on Re, 9% on Sn", "0.56: up, filled, 64% on S, 18% on Re, 18% on Sn", "0.69: up, filled, 65% on S, 18% on Re, 17% on Sn", "0.42: down, filled, 71% on S, 19% on Sn, 11% on Re", "0.77: down, filled, 65% on S, 22% on Sn, 13% on Re", "2.13: down, empty, 46% on S, 29% on Re, 25% on Sn", "2.49: down, empty, 50% on S, 27% on Sn, 23% on Re"], "r²SCAN+rVV10 with spin–orbit coupling": ["0.08: filled", "0.15: filled", "0.19: filled", "0.37: filled", "0.56: filled", "0.67: filled", "0.72: filled", "1.53: empty", "1.80: empty", "1.92: empty"]}, "nearest_atoms": ["Sn 0.00 -0.63 -1.47", "Re 0.00 0.06 1.05", "S 1.72 -1.51 1.19", "S -1.72 -1.51 1.19", "Sn -1.71 2.27 0.14", "Sn 1.71 2.27 0.14", "S 2.12 0.29 -2.12", "S -2.12 0.29 -2.12", "S 0.00 -3.05 -1.83", "S 0.00 3.49 -1.41", "S -1.82 4.44 1.56", "S 1.82 4.44 1.56", "Sn -1.83 -3.90 -0.17", "Sn 1.83 -3.90 -0.17", "Sn 3.69 -0.69 -0.29", "Sn -3.69 -0.69 -0.29", "S 3.83 1.22 1.37", "S -3.83 1.22 1.37"], "next_states_found": [{"higher_by_eV": {"HSE06": 0.02}, "net_spin_μB": 1, "structure": "One Sn lies 1.70 Å along the normal and 0.45 Å sideways from a site of Sn, with 3 S at 2.34, 2.39 and 2.42 Å and 1 Re at 2.61 Å. From it, that site's other neighbours are 2 S at 3.05 and 3.77 Å. One Re lies 0.57 Å along the normal and 0.84 Å sideways from a site of Sn, with 3 S at 2.31, 2.35 and 2.44 Å and 3 Sn at 2.61, 2.83 and 2.90 Å. A site of S is empty, and around it Sn–Sn is 3.41 Å, against 3.66 Å in the perfect sheet. Those two sites are 2.56 Å apart. Of the host's atoms, these have drawn apart: S–Sn from 2.56 to 3.38 Å. The sheet bends by 0.5 Å across the cell."}]}, {"charge": -1, "method": "HSE06", "net_spin_μB": 2, "structure": "One Sn lies 1.29 Å along the normal and 0.14 Å sideways from a site of Sn, with 3 S at 2.41 (×2) and 2.46 Å and 1 Re at 2.60 Å. From it, that site's other neighbours are 2 S at 3.25 Å. One Re lies 0.26 Å inwards and 1.28 Å sideways from a site of S, with 2 S at 2.32 Å and 3 Sn at 2.60 and 2.88 (×2) Å. Those two sites are 2.56 Å apart. Of the host's atoms, these have drawn apart: S–Sn from 2.56 to 3.07 Å (×2). The sheet bends by 0.3 Å across the cell.", "largest_moments_μB": ["Re 1.79", "S 0.10", "S 0.10"], "Bader_charges_e": ["Sn +1.41", "Re +0.38"], "one_electron_levels_in_the_gap_eV": {"HSE06": ["0.11 (×2): up, filled, 92% on S, 8% on Sn", "0.25: up, filled, 63% on S, 29% on Re, 8% on Sn", "0.38: up, filled, 57% on S, 35% on Re, 7% on Sn", "0.45: up, filled, 55% on S, 32% on Re, 13% on Sn", "0.88: up, filled, 60% on S, 22% on Re, 18% on Sn", "0.93: up, filled, 50% on S, 34% on Re, 16% on Sn", "0.07: down, filled, 86% on S, 9% on Sn, 5% on Re", "0.12: down, filled, 92% on S, 8% on Sn", "0.20: down, filled, 60% on S, 26% on Re, 14% on Sn", "0.49: down, filled, 71% on S, 18% on Sn, 11% on Re", "0.83: down, filled, 66% on S, 23% on Sn, 11% on Re", "1.44: down, filled, 41% on Re, 41% on S, 18% on Sn"], "r²SCAN+rVV10 with spin–orbit coupling": ["0.12 (×4): filled", "0.28: filled", "0.39: filled", "0.45: filled", "0.50: filled", "0.75: filled", "0.89: filled", "0.93: filled", "1.34: filled", "1.92: empty"]}, "charge_correction_eV": 0.57, "nearest_atoms": ["Sn 0.00 -0.63 -1.51", "Re 0.00 0.06 1.00", "S -1.72 -1.50 1.11", "S 1.72 -1.50 1.11", "Sn -1.70 2.23 0.15", "Sn 1.70 2.23 0.15", "S 2.13 0.28 -2.18", "S -2.13 0.28 -2.18", "S 0.00 -3.07 -1.86", "Sn 1.83 -3.83 -0.15", "Sn -1.83 -3.83 -0.15", "S 0.00 3.49 -1.42", "S -1.82 4.44 1.56", "S 1.82 4.44 1.56", "Sn 3.69 -0.69 -0.31", "Sn -3.69 -0.69 -0.30", "S -3.85 1.22 1.38", "S 3.85 1.22 1.37"], "next_states_found": [{"higher_by_eV": {"HSE06": 0.11}, "net_spin_μB": 0, "structure": "One Sn lies 1.67 Å along the normal and 0.44 Å sideways from a site of Sn, with 3 S at 2.35, 2.41 and 2.46 Å and 1 Re at 2.54 Å. From it, that site's other neighbours are 2 S at 3.00 and 3.69 Å. One S lies 1.00 Å outwards and 0.66 Å sideways from a site of S, with 2 Sn at 2.35 and 2.62 Å. From it, that site's other neighbours are 1 Sn at 3.51 Å. One Re lies 0.56 Å along the normal and 0.84 Å sideways from a site of Sn, with 3 S at 2.31, 2.34 and 2.52 Å and 3 Sn at 2.54 and 2.82 (×2) Å. A site of S is empty, and around it Sn–Sn is 3.36 Å, against 3.66 Å in the perfect sheet. The sheet bends by 0.4 Å across the cell."}]}], "lowest_neutral_shapes_of_the_search": [{"method": "r²SCAN+rVV10, roughly, in the small cell", "above_the_lowest_eV": 0.0, "net_spin_μB": 3, "structure": "One Sn lies 1.24 Å along the normal and 0.14 Å sideways from a site of Sn, with 3 S at 2.42 (×2) and 2.45 Å and 1 Re at 2.61 Å. From it, that site's other neighbours are 2 S at 3.29 Å. One Re lies 0.21 Å inwards and 1.29 Å sideways from a site of S, with 2 S at 2.32 Å and 3 Sn at 2.61 and 2.94 (×2) Å. Those two sites are 2.57 Å apart."}, {"method": "r²SCAN+rVV10, roughly, in the small cell", "above_the_lowest_eV": 0.09, "net_spin_μB": 1, "structure": "One Sn lies 1.66 Å along the normal and 0.46 Å sideways from a site of Sn, with 3 S at 2.34, 2.40 and 2.46 Å and 1 Re at 2.60 Å. From it, that site's other neighbours are 2 S at 3.12 and 3.81 Å. One Re lies 0.64 Å along the normal and 0.80 Å sideways from a site of Sn, with 3 S at 2.29, 2.34 and 2.46 Å and 3 Sn at 2.60, 2.86 and 2.90 Å. A site of S is empty, and around it Sn–Sn is 3.38 Å, against 3.66 Å in the perfect sheet. Those two sites are 2.57 Å apart. Of the host's atoms, these have drawn apart: S–Sn from 2.57 to 3.20 Å. The sheet bends by 0.2 Å across the cell."}], "the_same_neutral_atoms_as_another_defect": {"lower_by_eV": {"HSE06": 1.94, "r²SCAN+rVV10": 2.02}, "method": "HSE06", "net_spin_μB": 1, "structure": "One Re lies 2.42 Å inwards and 0.05 Å sideways from a site of S, with 3 S at 2.27 (×2) and 2.37 Å and 3 Sn at 2.63 and 2.67 (×2) Å. Of the host's atoms, these have drawn apart: S–Sn from 2.56 to 3.13 Å, S–Sn from 2.56 to 3.17 Å, S–Sn from 2.56 to 3.21 Å and S–Sn from 2.56 to 3.23 Å."}, "run_times": ["r²SCAN+rVV10 single point in our DFT code (36 atoms): 12 s on 4 vCPUs (AMD EPYC).", "r²SCAN+rVV10 rough relaxations of the search, up to eight in turn, in our DFT code, 20 runs (36 atoms): 66 to 1,011 s each on 4 vCPUs (AMD EPYC 9755).", "relaxations with a learned potential, and not DFT (36 atoms): 13 s on one shared H100.", "r²SCAN+rVV10 single point in our DFT code, 7 runs (108 atoms): 27 to 170 s each on 16 vCPUs (AMD EPYC, AMD EPYC 9755).", "r²SCAN+rVV10 relaxation in our DFT code, 13 runs (108 atoms): 128 to 783 s each on 16 vCPUs (AMD EPYC 9755, Intel Xeon 6975P-C).", "HSE06 single point in our DFT code (108 atoms): 14 s on one H100.", "HSE06 relaxation in our DFT code, 17 runs (108 atoms): 14 to 65 s each on one H100.", "r²SCAN+rVV10 search for a lower electronic state in our DFT code, 8 runs (108 atoms): 290 to 540 s each on 16 vCPUs (AMD EPYC 9755).", "HSE06 search for a lower electronic state in our DFT code, 8 runs (108 atoms): 29 to 53 s each on one H100.", "screened hybrid single point in our DFT code (108 atoms): 26 s on one H200.", "screened hybrid single point with a search for a lower electronic state in our DFT code, 5 runs (108 atoms): 83 to 139 s each on one H100.", "rev-vdW-DF2 single point in our DFT code (108 atoms): 23 s on 16 vCPUs (AMD EPYC).", "rev-vdW-DF2 relaxation with a search for a lower electronic state in our DFT code, 5 runs (108 atoms): 290 to 703 s each on 16 vCPUs (AMD EPYC 9755).", "r²SCAN+rVV10 spin–orbit single point in our DFT code (108 atoms): 13 s on one H200.", "r²SCAN+rVV10 spin–orbit single point with a search for a lower electronic state in our DFT code, 5 runs (108 atoms): 25 to 37 s each on one H100.", "r²SCAN+rVV10 single point in our DFT code (192 atoms): 11 s on one H200.", "r²SCAN+rVV10 relaxation in our DFT code, 5 runs (192 atoms): 28 to 35 s each on one H100."]}